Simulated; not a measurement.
{"formula": "BaC2O4", "space_group": "P-1", "property": "elastic stiffness", "method": {"name": "r²SCAN, from the stresses under strains of about 1% with the atoms relaxed, at 0 K", "program": "dft", "known_error": "In our tests of r²SCAN on semiconductors and insulators without moments, the bulk modulus was typically 6% from the measured one (167 crystals), and the shear modulus 4%, mostly too high (57)."}, "notes": ["The constants are the independent ones, in Voigt's notation, with x along a and y in the plane of a and b.", "The first three moduli are a polycrystal's, as Hill's means of Reuss's and Voigt's bounds, and they give the sound speeds and the Debye temperature. The hydrostatic bulk modulus is a single crystal's, in the limit of zero pressure. The minimum conductivity is Cahill's estimate of what vibrations alone would carry in the same solid fully disordered, at high temperature, and isn't the crystal's.", "An elastically stable crystal can still have unstable vibrations.", "The remaining notes are on the crystal's structure and ground state.", "The gap in r²SCAN is typically 20 to 30% too narrow, by our tests."], "caution": "Some of these results are doubtful; see the notes after them.", "structure": {"cell": {"a": 4.551, "b": 5.12, "c": 8.813, "alpha": 79.38, "beta": 87.11, "gamma": 84.91}, "sites": [["Ba", "2i", 0.1458, 0.5073, 0.2532], ["C", "2i", 0.3659, 0.9994, 0.5601], ["C", "2i", 0.3703, 0.1009, 0.0174], ["O", "2i", 0.2025, 0.2124, 0.552], ["O", "2i", 0.2084, 0.0333, 0.1349], ["O", "2i", 0.3376, 0.7867, 0.6538], ["O", "2i", 0.3426, 0.3215, 0.9267]], "relaxed_in": "r²SCAN", "starting_structure": "a calculated one from the Materials Project"}, "values": {"bulk_modulus_GPa": 37.4, "shear_modulus_GPa": 14.4, "young_modulus_GPa": 38.3, "poisson_ratio": 0.33, "elastically_stable": true, "elastic_constants_GPa": {"C11": 65.6, "C12": 45.6, "C13": 36.0, "C22": 93.0, "C23": 56.1, "C33": 55.2, "C44": 30.1, "C55": 22.3, "C66": 23.6, "C14": -7.0, "C15": -11.6, "C16": -10.4, "C24": -15.5, "C25": -2.2, "C26": -13.1, "C34": -22.1, "C35": -10.2, "C36": 0.7, "C45": -4.4, "C46": -5.9, "C56": -8.3}, "density_g_per_cm3": 3.72, "hydrostatic_bulk_modulus_GPa": 20.4, "bulk_modulus_bounds_GPa": [20.4, 54.4], "shear_modulus_bounds_GPa": [8.5, 20.3], "universal_anisotropy_index": 8.5, "bulk_over_shear_modulus": 2.59, "young_moduli_along_x_y_z_GPa": [32.0, 24.3, 9.4], "linear_compressibilities_along_x_y_z_per_TPa": [15.4, -13.5, 47.0], "longitudinal_sound_speed_km_per_s": 3.9, "transverse_sound_speed_km_per_s": 1.97, "mean_sound_speed_km_per_s": 2.2, "debye_temperature_K": 270, "minimum_lattice_thermal_conductivity_W_per_m_K": 0.74}, "ground_state": {"method": "r²SCAN", "program": "dft", "energy_above_hull_meV_per_atom": 77, "magnetic_order": "none"}, "notes_on_the_results": {"notes": ["The crystal is so anisotropic that its polycrystal's moduli are only a rough guide.", "The remaining notes are on the crystal's structure and ground state.", "The crystal's relaxation began in space group P-1 with 28 atoms in the primitive cell, and ended within 0.03 Å of a smaller cell in that group."]}, "run_times": {"this_property": ["r²SCAN relaxation in a fixed cell for the elastic constants, 13 runs (14 atoms, 100 k-points): from 12 s (1 step) to 31 s (6 steps) on 16 vCPUs (Intel Xeon), summing to 4.3 min."]}}